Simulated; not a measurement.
{"formula": "Ca2IrSi", "space_group": "R3m", "property": "phonon-limited electrical resistivity", "method": {"name": "Harmonic phonons and their coupling to the electrons by linear response in PBEsol, with spin–orbit coupling, and then the Boltzmann equation, whose result our own script scales to the converged plasma energy", "program": "dft", "known_error": "In our tests on 16 heavy metals it gave 0.6 to 1.3 times the measured resistivities, and typically 0.85 times."}, "notes": ["The mesh of phonons stands for a supercell 12 Å wide. The electrons' smearing of 0.4 eV, with which the phonons were calculated, can hide a weak charge-density wave. For the sums over the Fermi surface, the phonons and their coupling were interpolated onto a much denser mesh.", "The resistivity that is given without an axis is the inverse of the conductivity's mean over directions, the mean free path is a mean too, and the plasma energy a root mean square.", "In our tests on 19 superconductors, which were without spin–orbit coupling, λ in PBEsol missed the value inferred from experiment by a factor of 1.4 on average.", "It's in PBEsol since we don't run r²SCAN's linear response with spin–orbit coupling."], "caution": "Some of these results are doubtful; see the notes after them.", "values": {"resistivity_300K_microohm_cm": 42, "resistivity_by_axis_300K_microohm_cm": {"a": 34, "c": 80}, "resistivity_rise_300K_percent_per_K": 0.35, "resistivity_77K_microohm_cm": 8.3, "resistivity_of_8nm_wire_along_best_of_three_axes_300K_microohm_cm": 47, "current_weighted_mean_free_path_300K_nm": 4.3, "drude_lifetime_300K_fs": 7.7, "electronic_thermal_conductivity_by_wiedemann_franz_300K_W_per_m_K": 17, "plasma_energy_eV": 3.9, "plasma_energy_by_axis_eV": {"a": 4.3, "c": 2.8}, "root_mean_square_fermi_speed_1e6_m_per_s": 0.44, "states_of_both_spins_at_fermi_level_per_eV_per_atom": 0.82, "electron_phonon_coupling_lambda": 0.6, "transport_electron_phonon_coupling": 0.66, "phonon_energy_below_which_half_of_the_transport_coupling_lies_meV": 7.6, "phonon_energy_below_which_half_of_the_resistivity_at_77K_lies_meV": 6.9}, "structure": {"cell": {"a": 4.072, "c": 22.945}, "sites": [["Ca", "3a", 0, 0, 0], ["Ca", "3a", 0, 0, 0.1734], ["Ir", "3a", 0, 0, 0.4198], ["Si", "3a", 0, 0, 0.7534]], "relaxed_in": "r²SCAN+rVV10", "starting_structure": "a calculated one from the Alexandria database"}, "ground_state": {"method": "r²SCAN+rVV10", "program": "dft", "energy_above_hull_meV_per_atom": 61, "magnetic_order": "none"}, "notes_on_the_results": {"notes": ["A separate calculation in r²SCAN, without spin–orbit coupling, found an imaginary harmonic phonon, of 2.1i meV. So the crystal may distort, or its softest phonons may depend much on the method or the meshes, and these values may be well off.", "The values aren't for the structure given, but for the one to which it relaxes again in PBEsol without dispersion forces or spin–orbit coupling, where its volume is 1.0% smaller and its cell's proportions change by 2%.", "The density of states is averaged over much less than 0.1 eV, and a mean over that range differs from it.", "In μΩ cm, the resistivity is 1207 times the transport coupling, λ_tr, over the square of the plasma energy in eV, times 0.97 for how fully 300 K excites the phonons, and times 0.83 for the rest: the current favours the states that scatter least, and the bands change within kT of the Fermi level. The rise with temperature and the value at 77 K are by Ziman's formula, which at 77 K lay 10 to 80% above the full Boltzmann equation in our tests.", "The wire is a square one along b, the best of three directions at right angles, whose walls scatter every electron diffusely. Wires in other directions may differ: in our two tests on cubic metals, they gave up to 7% more in NiAl, and about twice as much in ReO₃.", "The mean free path isn't scaled to the converged plasma energy, and its convergence with the mesh for the Fermi surface wasn't checked. With an eighth of the points on the mesh for the Fermi surface, the resistivity comes out 1% lower, and the wire's differs by 1%. The full mesh's density of states is within 3% of the converged one. The phonons' own mesh wasn't refined. At q = (0, 0, 1.5) and q = (0.5, 0, 0.5) in the reciprocal axes of the cell that is given, where a distortion would double the primitive cell, the phonons are merely interpolated, so an instability there could be missed."]}, "run_times": {"this_property": ["PBEsol single point (4 atoms, 100 k-points): 9 s on 4 vCPUs (Intel Xeon).", "PBEsol relaxation (4 atoms, 392 k-points, 7 steps): 9 s on 4 vCPUs (Intel Xeon).", "PBEsol relaxation (4 atoms, 2,048 k-points, 5 steps): 28 s on 16 vCPUs (Intel Xeon).", "PBEsol+SOC DFPT electron–phonon coupling with its ground state, Boltzmann resistivity and Eliashberg equations (4 atoms, 432 k-points, 16-point q-mesh, 8,192-point fine k- and q-mesh): 12 min on 60 vCPUs (Intel Xeon).", "Together these used 12 vCPU-hours."]}}